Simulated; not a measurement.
{"formula": "VCrMnIr", "space_group": "F-43m", "property": "orbital make-up of the electronic states", "method": {"name": "r²SCAN, with Löwdin's projections of the states", "program": "our DFT code", "known_error": "In our tests on 61 crystals, our DFT code and VASP agreed within 0.05 eV on a centre and 1 point on a share nine times in ten, but another choice of orbitals often changes a share by 10 to 60% of itself, and typically moves a centre by 0.1 eV, or by 0.3 for an early metal's d and 0.7 for a metal's p."}, "notes": ["Our DFT code projects the states on free atoms' orbitals, made orthogonal by Löwdin's method, and our own script averages over energy, so counts and shares are approximate.", "A shell's centre is the mean energy of the middle 80% of its filled states, over all its element's atoms, and its marks are the means around their 10% and 90% points. Its count includes its share of the bonds, so a formally empty shell has one too.", "Energies are from the Fermi level, and states are counted down to −12 eV, or −17 for V 3d and Cr 3d. A shell may have gaps between its marks, so its centre is a mean and needn't be a level. Weight in a distant band can pull a mark far out, and the centre too.", "Densities of states are of both spins, and are converged to about 5%, except beside narrow peaks and in dips. Those at the Fermi level are averaged over about 0.1 eV, so beside a steep edge they take in its tail.", "The rest of the states lies in shells that aren't named, such as most elements' outer s, or in no orbital, as between the atoms. Most metals' empty p shells aren't projected on, so their neighbours' counts and shares take in part of that weight.", "These states are calculated without spin–orbit coupling, which would split Ir 5d.", "The remaining notes are on the crystal's structure and ground state.", "r²SCAN puts the magnetic metals Cr, Fe and Co too low in energy beside many of their compounds, so one that has been made can seem unstable, most of all where that element is among its competing phases.", "r²SCAN can give a metal moments that are too large, or that the real one lacks, and can choose the wrong order."], "values": {"filled_shells": {"V 3d": {"electrons_per_atom": 3.9, "centre_eV": -2.5, "lower_mark_eV": -5.0, "upper_mark_eV": -0.7}, "Cr 3d": {"electrons_per_atom": 5.1, "centre_eV": -2.58, "lower_mark_eV": -4.8, "upper_mark_eV": -1.2}, "Mn 3d": {"electrons_per_atom": 5.5, "centre_eV": -3.34, "lower_mark_eV": -5.2, "upper_mark_eV": -1.5}, "Ir 5d": {"electrons_per_atom": 8.0, "centre_eV": -3.92, "lower_mark_eV": -5.4, "upper_mark_eV": -1.7}}, "states_at_the_fermi_level_per_eV_per_atom": 0.6, "mean_states_per_eV_per_atom_in_ranges_from_the_fermi_level": {"−1.5 to 0 eV": 0.59, "−0.3 to 0 eV": 0.51, "0 to 0.3 eV": 0.58, "0 to 1.5 eV": 1.32}, "shares_at_the_fermi_level_percent": {"V 3d": 35, "Cr 3d": 28, "Ir 5d": 18, "Mn 3d": 8, "the rest": 10}, "states_at_the_fermi_level_per_eV_per_atom_of_its_element": {"V 3d": 0.84, "Cr 3d": 0.68, "Mn 3d": 0.2, "Ir 5d": 0.45}}, "structure": {"cell": {"a": 6.018}, "sites": [["V", "4a", 0, 0, 0], ["Cr", "4c", 0.25, 0.25, 0.25], ["Mn", "4b", 0.5, 0.5, 0.5], ["Ir", "4d", 0.75, 0.75, 0.75]], "relaxed_in": "r²SCAN", "starting_structure": "a calculated one from the Alexandria database"}, "ground_state": {"method": "r²SCAN", "program": "our DFT code", "energy_above_hull_meV_per_atom": 59, "magnetic_order": "ferrimagnetic"}, "notes_on_the_results": {"notes": ["Within 1.5 eV of the Fermi level the density of states, per eV and atom and averaged over about 0.1 eV, is highest (2.18) at +1.40 eV. Within 1.5 eV of the Fermi level it is lowest (0.12) at −0.65 eV."]}, "run_times": {"this_property": ["Our DFT code, r²SCAN single point with density of states (4 atoms, 10×10×10 k-mesh, 19×19×19 k-mesh for the density of states, spin-polarised): 68 s on 4 vCPUs (Intel Xeon)."]}}